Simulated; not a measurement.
{"formula": "USnCl6", "space_group": "P-31c", "property": "effective masses", "method": {"name": "r²SCAN+U without spin–orbit coupling or phonons, as the bare bands' conductivity masses, averaged over each edge's carriers at 300 K", "program": "The DFT code and BoltzTraP2 26.3.1", "known_error": "We have no test on magnets or on bands as narrow as its electrons', whose masses depend strongly on the functional and the U, and whose real carriers often hop as small polarons."}, "notes": ["A carrier's mass is the harmonic mean over directions.", "The distance to the next band is the least at one k-point, among the states within 0.1 eV of the edge.", "A density-of-states mass is that of one band with both spins which would hold as many carriers.", "The moments are held in their order, which a real crystal may have lost at 300 K. Another order, even of nearly the same energy, can halve or double a heavy mass.", "These masses can depend strongly on the U, and with the same U two codes differed by a quarter in one of our tests. Real carriers in such a crystal may hop as small polarons, which are left out.", "In reality an actinide's 5f bands are much changed by spin–orbit coupling and by correlation, which are left out, so the figures for any edge that is made of them are only a rough guide.", "The remaining notes are on the crystal's structure and ground state.", "The ground state's moments on uranium are the spins alone, without the orbital moments that spin–orbit coupling brings. The real moments on uranium, and their order, may be quite different, or they may vanish.", "In our tests on UO₂, CeO₂ and CeF₃, the gap in r²SCAN+U was about 1 to 3 eV too narrow (against the measured gaps in Chen and Kaltsoyannis, J. Phys. Chem. C 126, 11426, 2022; Lukens et al., Chemical Science, 2023; and Itoh et al., Journal of Luminescence, 2009).", "With spin–orbit coupling a gap in r²SCAN+U is usually too narrow, so it needn't be nearer the real one than the gap without.", "r²SCAN+U can choose the wrong magnetic order, or give one to a crystal that really has none."], "caution": "Some of these results are doubtful; see the notes after them.", "structure": {"cell": {"a": 6.685, "c": 12.716}, "sites": [["U", "2c", "1/3", "2/3", 0.25], ["Sn", "2b", 0, 0, 0], ["Cl", "12i", 0.0081, 0.351, 0.1285]], "relaxed_in": "r²SCAN+U (U = 1 eV on uranium)", "starting_structure": "a calculated one, made by putting other elements into a structure from the Materials Project or the Crystallography Open Database and relaxing it with the learned potential PET-OMat"}, "values": {"electron_mass_mₑ": 11, "electron_masses_by_direction_mₑ": {"in the ab plane": 13, "along c": 8.0}, "electron_density_of_states_mass_mₑ": 8.7, "effective_density_of_conduction_states_at_300_K_per_cm3": 6.4e+20, "conduction_bottom_at": "M", "distance_to_the_next_conduction_band_of_its_spin_eV": 0.0, "distance_to_the_conduction_bottom_of_the_other_spin_eV": 1.01, "hole_mass_mₑ": 1.3, "hole_masses_by_direction_mₑ": {"in the ab plane": 1.0, "along c": 3.9}, "hole_density_of_states_mass_mₑ": 0.88, "effective_density_of_valence_states_at_300_K_per_cm3": 2.1e+19, "valence_top_at": "Γ", "distance_to_the_next_valence_band_of_its_spin_eV": 0.0, "distance_to_the_valence_top_of_the_other_spin_eV": 0.35}, "ground_state": {"method": "r²SCAN+U", "program": "dft", "energy_above_hull_meV_per_atom": 27, "magnetic_order": "ferromagnetic", "kind_of_order_is_decided_in_this_method": false}, "notes_on_the_results": {"notes": ["The gap of these bands, 1.38 eV, is well under HSE06's, 2.61, so their edges may be other states than the real ones, or have other shapes.", "The remaining notes are on the crystal's structure and ground state.", "The magnetic order is undecided, since the lowest states are too close to rank with confidence.", "The gap depends on the order: in r²SCAN+U and on the same k-points, another state, with opposed spins and no net moment, has a gap that is 0.16 eV wider."]}, "run_times": {"this_property": ["r²SCAN+U single point with band energies, 5 runs (16 atoms, 108 k-points, spin-polarised): from 28 s (bands at 43 k-points) to 4.7 min (bands at 320 k-points) on 16 vCPUs, summing to 8.5 min.", "BoltzTraP2, band interpolation and Boltzmann transport (16 atoms, 8 bands, 128 irreducible k-points): 3 s on 4 vCPUs (AMD EPYC).", "Together these used 2.3 vCPU-hours."]}}